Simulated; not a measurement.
{"property": "how strain changes a hop's barrier", "host": "orthorhombic Si2N2O", "formula": "Si2N2O", "defect": "an interstitial Cu", "symbol": "Cu_i", "method": "Plane-wave PAW DFT, in a supercell of 160 sites with one k-point away from Γ, Gaussian smearing of 0.01 eV and no symmetry, at 0 K and without vibrations, dispersion or spin–orbit coupling. The starts are the lowest form and the highest saddle of the lowest path for long-range travel that a search with elastic bands had found in r²SCAN, without strain and with an older build. r²SCAN relaxed the atoms to 0.005 eV/Å without strain, and to 0.01 at each strain of the series. The saddle, to twice those forces, came from a minimum-mode search that tested its curvature and order once but not its ends, and was mostly followed by relaxations across that mode and our own Newton steps along it. HSE06, PBEsol and DD-r²SCAN each moved the atoms again, without strain. Each method has its own lattice and elastic constants, and its cutoff's middle is 570 eV in r²SCAN, 510 eV in HSE06, 510 eV in PBEsol and 570 eV in DD-r²SCAN. DD-r²SCAN is a dielectric-dependent global hybrid on r²SCAN, whose 31.1% of exact exchange is the inverse of r²SCAN's optical permittivity. Each relaxed cell was searched for lower electronic states. A strained one starts from the unstrained structure and magnetic order, so another form may come lower under strain. Dipoles come from the stress less the perfect supercell's, averaged over the defect's own symmetry. Charged formation energies have Kumagai and Oba's correction, with r²SCAN's static permittivity and its slope in the strain. Their dipoles take the band edge's own slope, in place of the program's estimated offset. A barrier is a plain difference of energies.", "known_error": "This kind missed its check against measurements. The main methods missed five measured migration volumes, all small, by 93% of their mean size on average. Only one was in a host with a gap, germanium, where r²SCAN has the right sign but over twice the size. No saddle's anisotropy was checked. A migration volume can depend on the supercell's size, mostly in oxides and Ge. In r²SCAN a larger supercell changed 13 of 77 migration volumes by over 10% and 0.5 Å³, with a median of 19% among those. Ten of them were among the 32 in oxides, and two among the five in Ge.", "definitions": "Strain and stress are positive in tension. The conventional cell's a lies along x and its b in the plane of x and y, and tensors are listed as xx, yy, zz, yz, xz and xy. The elastic dipole is minus the formation energy's slope in the strain, with the atoms' chemical potentials fixed. The relaxation volume is that energy's slope in the pressure, where 1 Å³ is 6.24 meV/GPa. It's the crystal's change of volume at a fixed number of sites. An atom's listed neighbours are only its nearest, and may leave out bonds that are over about a tenth longer. A charged defect's values depend on where its electrons go, and have the Fermi level tied to the valence band's top unless they name the conduction band. Where a strain splits either edge, dipoles and slopes take its mean. The barrier is the saddle's energy over the lowest form's, which needn't lie beside it, and leaves out the defect's formation. The migration dipole is the saddle's less the mean over the lowest form's orientations, and a positive migration volume means that pressure raises the barrier. Under biaxial strain the crystal is a film on the named plane with a free face, and under uniaxial stress a bar along the named direction with free sides, both by linear elasticity.", "notes": ["This charge needn't be the stable one at a given Fermi level.", "The series changes the barrier by more than the margin at which the search met another form. No such rival was strained, so at the larger strains this needn't be the barrier to travel.", "Without strain, one such path runs only along one line, or any equivalent one, and the search found none as low that spreads further.", "PBEsol has no value for the lowest form, since an atom moved 0.36 Å from r²SCAN's structure.", "At a biaxial strain of +2% in r²SCAN, the lowest form may have changed its form, as an atom moved 0.37 Å."], "host_crystal": {"space_group": "Cmc2_1", "a_b_c_Å": {"r²SCAN": [8.885, 5.501, 4.856], "HSE06": [8.887, 5.506, 4.857], "PBEsol": [8.92, 5.517, 4.864], "DD-r²SCAN": [8.832, 5.474, 4.829]}, "volume_per_atom_Å3": {"r²SCAN": 11.87, "HSE06": 11.88, "PBEsol": 11.97, "DD-r²SCAN": 11.67}, "bulk_modulus_GPa": {"r²SCAN": 134, "HSE06": 143, "PBEsol": 123, "DD-r²SCAN": 147}, "elastic_constants_in_r²SCAN_GPa": {"C11": 322, "C12": 78, "C13": 51, "C22": 245, "C23": 31, "C33": 338, "C44": 144, "C55": 64, "C66": 79}, "band_gap_eV": {"r²SCAN": 5.63, "HSE06": 6.59, "PBEsol": 4.95, "DD-r²SCAN": 8.2}, "gap_under_pressure_meV_per_GPa": {"r²SCAN": 66.4, "HSE06": 57.8, "PBEsol": 64.8, "DD-r²SCAN": 63.2}}, "lowest_form": {"charge": 1, "net_spin_μB": 0, "structure_in_r²SCAN": {"point_group_within_0.1_Å": "m", "in_words": "One Cu lies between the sites, with 2 N at 2.22 to 2.23 Å and 2 O at 2.29 to 2.34 Å.", "nearest_atoms_Å": ["Cu 0.00 0.00 0.00", "N -1.82 -1.14 -0.59", "N 1.82 -1.14 -0.59", "O 0.00 2.29 -0.08", "O 0.00 -0.69 2.24"]}, "Bader_charges_and_volumes_in_r²SCAN": "Cu +0.68 e and 13.0 Å³; the perfect host's N -2.41 e and 17.5 Å³; the perfect host's O -1.70 e and 17.9 Å³; the perfect host's Si +3.26 e and 3.0 Å³", "elastic_dipole_eV": {"r²SCAN": [-7.4, -8.2, -5.5, 0.8, 0.0, 0.0], "HSE06": [-6.4, -6.6, -5.0, 0.7, 0.0, 0.0], "DD-r²SCAN": [-6.9, -7.1, -5.4, 0.7, 0.0, 0.0]}, "relaxation_volume_Å3": {"r²SCAN": -8.6, "HSE06": -6.7, "DD-r²SCAN": -7.1}, "relaxation_volume_with_the_Fermi_level_at_the_conduction_band_Å3": {"r²SCAN": 2.1, "HSE06": 2.5, "DD-r²SCAN": 3.0}}, "saddle": {"charge": 1, "net_spin_μB": 0, "structure_in_r²SCAN": {"point_group_within_0.1_Å": "m", "in_words": "One Cu lies between the sites, with 2 O at 1.98 to 2.05 Å.", "nearest_atoms_Å": ["Cu 0.00 0.00 0.00", "O 0.00 1.84 0.74", "O 0.00 -1.26 -1.62"]}, "Bader_charges_and_volumes_in_r²SCAN": "Cu +0.69 e and 14.2 Å³", "elastic_dipole_eV": {"r²SCAN": [-3.6, -0.6, -1.1, 1.3, 0.0, 0.0], "HSE06": [-2.9, 0.9, -0.5, 1.3, 0.0, 0.0], "PBEsol": [-4.7, -2.3, -1.9, 1.0, 0.0, 0.0], "DD-r²SCAN": [-3.3, 1.4, -0.4, 1.6, 0.0, 0.0]}, "relaxation_volume_Å3": {"r²SCAN": -1.8, "HSE06": -0.6, "PBEsol": -3.6, "DD-r²SCAN": -0.5}, "relaxation_volume_with_the_Fermi_level_at_the_conduction_band_Å3": {"r²SCAN": 8.8, "HSE06": 8.7, "PBEsol": 6.7, "DD-r²SCAN": 9.7}}, "hop": {"largest_moves_between_its_ends": "Cu by (0.0, 1.7, -2.4) Å", "barrier_eV": {"r²SCAN": 0.25, "HSE06": 0.24, "DD-r²SCAN": 0.27}, "migration_dipole_eV": {"r²SCAN": [3.9, 7.6, 4.3, 1.3, 0.0, 0.0], "HSE06": [3.5, 7.6, 4.6, 1.3, 0.0, 0.0], "DD-r²SCAN": [3.6, 8.4, 5.0, 1.6, 0.0, 0.0]}, "migration_volume_Å3": {"r²SCAN": 6.7, "HSE06": 6.2, "DD-r²SCAN": 6.6}, "slopes_of_the_barrier": {"meV_per_%_of_biaxial_strain": {"(0 0 1)": {"r²SCAN": -104, "HSE06": -97, "DD-r²SCAN": -107}}, "meV_per_%_of_strain_under_uniaxial_stress": {"[1 0 0]": {"r²SCAN": -10, "HSE06": -4, "DD-r²SCAN": -2}}}, "classical_rates_with_an_assumed_prefactor_of_1e13_per_s": {"at_400_°C": {"log10_of_hops_per_s": {"r²SCAN": 11.1, "HSE06": 11.2, "DD-r²SCAN": 11.0}, "factor_at_1_GPa_of_pressure": {"r²SCAN": 0.49, "HSE06": 0.51, "DD-r²SCAN": 0.49}, "range_of_the_methods_in_decades": 0.2}}}, "agreement_of_the_methods": "Each of the defect's volumes and slopes has 3 to 4 methods. Of the 7 that aren't close to zero, they agree on every sign, and their range is a median 30% of the largest size.", "series_in_r²SCAN": {"hydrostatic_pressure": {"volume_change_%": [-1.5, 0.0, 1.5], "pressure_GPa": [1.95, 0.0, -2.08], "lowest_form": {"mean_distance_from_Cu_to_its_2_nearest_N_Å": [2.212, 2.225, 2.19]}, "saddle": {"mean_distance_from_Cu_to_its_2_nearest_O_Å": [1.977, 2.014, 2.05]}, "barrier_eV": [0.337, 0.248, 0.173]}, "biaxial_strain_on_(0 0 1)": {"strain_%": [-2.0, -1.0, 0.0, 1.0, 2.0], "stress_GPa": [-6.44, -3.37, 0.0, 3.68, 7.53], "volume_change_per_unit_strain": 1.76, "lowest_form": {"mean_distance_from_Cu_to_its_2_nearest_N_Å": [2.163, 2.198, 2.225, 2.169, 2.157]}, "saddle": {"mean_distance_from_Cu_to_its_2_nearest_O_Å": [1.941, 1.972, 2.014, 2.059, 2.123]}, "barrier_eV": [0.501, 0.365, 0.248, 0.165, 0.135]}, "uniaxial_stress_along_[1 0 0]": {"strain_%": [-1.0, 0.0, 1.0], "stress_GPa": [-2.91, 0.0, 2.94], "volume_change_per_unit_strain": 0.57, "lowest_form": {"mean_distance_from_Cu_to_its_2_nearest_N_Å": [2.217, 2.225, 2.231]}, "saddle": {"mean_distance_from_Cu_to_its_2_nearest_O_Å": [2.016, 2.014, 2.011]}, "barrier_eV": [0.258, 0.248, 0.238]}}, "run_times": ["r²SCAN relaxation and search for lower states of the perfect supercell, in the DFT code (160 atoms): 101 s on 8 vCPUs (AMD EPYC).", "r²SCAN relaxation and search for lower states, in the DFT code (161 atoms): 212 s on 8 vCPUs (AMD EPYC).", "r²SCAN relaxations and searches for lower states under strain of the perfect supercell, in the DFT code, 3 runs (160 atoms): 156 to 574 s each on 8 vCPUs (AMD EPYC).", "r²SCAN relaxations and searches for lower states under strain, in the DFT code (161 atoms): 1,590 s on 8 vCPUs (AMD EPYC).", "r²SCAN saddle search and search for lower states, in the DFT code (161 atoms): 726 s on 8 vCPUs (AMD EPYC).", "r²SCAN saddle searches and searches for lower states under strain, in the DFT code (161 atoms): 2,109 s on 8 vCPUs (AMD EPYC).", "HSE06 relaxation and search for lower states of the perfect supercell, in the DFT code (160 atoms): 24 s on one H200.", "HSE06 relaxation and search for lower states, in the DFT code (161 atoms): 32 s on one H200.", "HSE06 saddle search and search for lower states, in the DFT code (161 atoms): 35 s on one H200.", "PBEsol relaxation and search for lower states of the perfect supercell, in the DFT code (160 atoms): 53 s on 8 vCPUs (AMD EPYC).", "PBEsol relaxation and search for lower states, in the DFT code (161 atoms): 138 s on 8 vCPUs (AMD EPYC).", "PBEsol saddle search and search for lower states, in the DFT code (161 atoms): 133 s on 8 vCPUs (AMD EPYC).", "DD-r²SCAN relaxation and search for lower states of the perfect supercell, in the DFT code (160 atoms): 47 s on one H200.", "DD-r²SCAN relaxation and search for lower states, in the DFT code (161 atoms): 42 s on one H200.", "DD-r²SCAN saddle search and search for lower states, in the DFT code (161 atoms): 66 s on one H200."]}